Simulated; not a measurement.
{"formula": "BaIn2O4", "space_group": "P2_1/c", "property": "the band gap as a Kohn–Sham gap plus an explicit derivative discontinuity", "method": {"name": "the GLLB-SC potential, starting from the crystal as relaxed in r²SCAN", "program": "GPAW 26.7.0", "run_in": "GLLB-SC", "in_general": "Kuisma and colleagues' potential (2010) models exact exchange, and jumps when an electron is added. It runs self-consistently on the ground state's structure, in any antiferromagnetic order, without spin–orbit coupling. Against measured gaps (Tran and Blaha's list, 2017), at measured cells, ours err by 0.35 eV without bias for 29 common s–p semiconductors. They average 0.8 eV too high for 19 wide-gap insulators, and 0.9 too low for four copper(I) compounds. GPAW gives the levels and the discontinuity, and our own scripts find the band edges. Any check in JDFTx uses pseudopotentials from an atomic solver of our own, since it can't read GPAW's files."}, "values": {"band_gap_in_GLLB-SC_in_eV": 3.01, "excess_of_the_least_direct_gap_over_the_band_gap_in_GLLB-SC_in_eV": 0}, "structure": {"cell": {"a": 10.424, "b": 5.847, "c": 14.478, "beta": 110.06}, "sites": [["Ba", "4e", 0.0799, 0.2438, 0.4384], ["Ba", "4e", 0.2461, 0.7436, 0.3092], ["In", "4e", 0.0821, 0.2433, 0.1864], ["In", "4e", 0.2729, 0.7496, 0.5701], ["In", "4e", 0.3784, 0.2457, 0.6929], ["In", "4e", 0.4445, 0.2462, 0.4462], ["O", "4e", 0.0089, 0.0175, 0.2677], ["O", "4e", 0.0914, 0.6948, 0.4463], ["O", "4e", 0.1881, 0.0419, 0.6149], ["O", "4e", 0.2155, 0.5069, 0.6543], ["O", "4e", 0.2833, 0.2025, 0.8168], ["O", "4e", 0.367, 0.5755, 0.9803], ["O", "4e", 0.419, 0.0523, 0.065], ["O", "4e", 0.4614, 0.5958, 0.1917]], "relaxed_in": "r²SCAN", "starting_structure": "a calculated one from the Materials Project"}, "notes_on_the_results": {"notes": ["Band gap in GLLB-SC, by GPAW, on the structure that r²SCAN gave: 3.01 eV, direct, at Γ.", "The Kohn–Sham levels lie 2.14 eV apart, and the derivative discontinuity raises the empty ones by 0.87 eV.", "Band gap in r²SCAN itself, by our DFT code in the ground state: 1.86 eV, direct, at Γ."]}, "run_times": {"this_calculation": ["GPAW, GLLB-SC ground state and band-edge search (56 atoms, 12 k-points): 2.2 h on 16 vCPUs (AMD EPYC)."]}}